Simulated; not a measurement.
{"formula": "ZnGaAlTe4", "space_group": "I-4", "property": "surface energy and band edges", "of": {"face": "(1 0 1)", "terminations": ["Te, with Zn at 0.71 Å beneath it as cut", "Te, with Al at 0.70 Å beneath it as cut"]}, "method": {"name": "r²SCAN+rVV10 on a slab", "program": "dft"}, "notes": ["The cut breaks 2.5 Al–Te (2.63 Å) and 2.5 Zn–Te (2.65 Å) bonds per nm², for the two new faces together.", "The slab's two sides differ, so its energy and stress are their means, and any pair of numbers is in the order of the terminations.", "The slab is bare and stoichiometric. A learned potential (PET-OMat) chose its cut.", "The values leave out spin–orbit coupling.", "The remaining notes are on the crystal's structure and ground state.", "The gap in r²SCAN+rVV10 is typically 20 to 30% too narrow, by our tests.", "With spin–orbit coupling a gap in r²SCAN+rVV10 is usually too narrow, so it needn't be nearer the real one than the gap without."], "caution": "Some of these results are doubtful; see the notes after them.", "structure": {"cell": {"a": 5.985, "c": 11.837}, "sites": [["Zn", "2a", 0, 0, 0], ["Ga", "2c", 0, 0.5, 0.25], ["Al", "2b", 0, 0, 0.5], ["Te", "8g", 0.2341, 0.263, 0.6328]], "relaxed_in": "r²SCAN+rVV10", "starting_structure": "a calculated one from the Open Quantum Materials Database", "slab": {"atoms": 28, "thickness_A": 21.4, "surface_cell": {"a": 5.99, "b": 7.28, "gamma": 114.3}}}, "values": {"mean_surface_energy_J_per_m2": null, "ionisation_energy_eV": null, "electron_affinity_eV": null}, "ground_state": {"method": "r²SCAN+rVV10", "program": "dft", "energy_above_hull_meV_per_atom": 1, "magnetic_order": "none"}, "notes_on_the_results": {"notes": ["As cut, the slab has an electric field inside, from a polar cut or from charge that passes between its sides, and it wasn't relaxed. Another termination of this face needn't have one. Such a field tilts a slab's levels, and makes its energy depend on its thickness. So its figures are unreliable, and none is given as a value."], "on_the_method": {"known_error": "None applies, since it gives no value."}}, "run_times": {"this_property": ["The learned potential PET-OMat, first guess at the structure, which DFT may not use (7 atoms): 7 s on 4 vCPUs (AMD EPYC).", "The learned potential PET-OMat, screening and relaxations of candidate slabs, 4 runs (at most 128 atoms): from 59 s (1 face) to 4.0 min (14 faces) on 16 vCPUs (AMD EPYC), summing to 7.2 min.", "r²SCAN+rVV10 single point, 31 runs: from 10 s (56 atoms, 2 k-points, cell with vacuum) to 5.4 min (42 atoms, 50 k-points, cell with vacuum) on 16 vCPUs, summing to 44 min.", "r²SCAN+rVV10 single point, 5 runs: from 16 s (7 atoms, 60 k-points) to 31 s (7 atoms, 80 k-points) on 4 vCPUs (Intel Xeon), summing to 1.8 min.", "r²SCAN+rVV10 relaxation in a fixed cell, 6 runs (cell with vacuum): from 49 s (56 atoms, 6 k-points, 6 steps) to 4.2 min (84 atoms, 6 k-points, 6 steps) on 16 vCPUs, summing to 14 min.", "r²SCAN+rVV10 single point with band energies, 3 runs (cell with vacuum): from 2.0 min (84 atoms, 6 k-points, bands at 14 k-points) to 7.4 min (84 atoms, 6 k-points, bands at 17 k-points) on 16 vCPUs, summing to 13 min.", "r²SCAN+rVV10 single point with band energies, 2 runs (7 atoms, bands at 1 k-point): 9 s (32 k-points) and 10 s (75 k-points) on 4 vCPUs (Intel Xeon).", "HSE06 single point with band energies (7 atoms, 75 k-points, bands at 4 k-points): 24 s on 16 vCPUs (Intel Xeon).", "HSE06 single point, 3 runs (cell with vacuum): from 2.2 min (56 atoms, 2 k-points) to 7.0 min (56 atoms, 4 k-points) on 16 vCPUs, summing to 12 min.", "Together these used 24 vCPU-hours.", "These runs were for 9 cuts of its faces together."]}}